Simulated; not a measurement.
{"formula": "TlLaMgTe3", "space_group": "Cmcm", "property": "electric field gradients and quadrupole couplings", "method": {"name": "r²SCAN+rVV10", "program": "dft", "known_error": "In our tests on 74 crystals, 83 quadrupole couplings of various elements lay typically 10% from the measured ones, and within 25% four times in five, though small ones can be far off."}, "notes": ["The gradients are for atoms at rest. Vzz is the tensor's principal value of largest size. A coupling is the size of eQVzz/h, for the isotope's tabulated quadrupole moment Q (Stone, IAEA, INDC(NDS)-0833, 2021). A site's number counts its element's sites in the structure's order.", "Spin–orbit coupling is left out, which can move the gradients at and beside Tl and Te. In our tests it moved some heavy elements' by next to nothing, and Bi's in Bi₂Se₃ by over half.", "We haven't compared a gradient at Tl with measurement, so the known error doesn't cover it.", "The remaining notes are on the crystal's structure and ground state.", "The gap in r²SCAN+rVV10 is typically 20 to 30% too narrow, by our tests.", "With spin–orbit coupling a gap in r²SCAN+rVV10 is usually too narrow, so it needn't be nearer the real one than the gap without."], "values": {"sites": {"Tl": {"Vzz_1e21_V_per_m2": -5.58, "asymmetry": 0.15}, "La": {"Vzz_1e21_V_per_m2": 5.26, "asymmetry": 0.26, "Vzz_axis": "towards a neighbouring Te", "isotope": "139La", "quadrupole_coupling_size_MHz": 26.2, "highest_NQR_line_MHz": 5.58}, "Mg": {"Vzz_1e21_V_per_m2": -0.88, "asymmetry": 0.07, "isotope": "25Mg", "quadrupole_coupling_size_MHz": 4.23, "highest_NQR_line_MHz": 1.27}, "Te1": {"Vzz_1e21_V_per_m2": -10.6, "asymmetry": 0.78}, "Te2": {"Vzz_1e21_V_per_m2": 10.3, "asymmetry": 0.19}}}, "structure": {"cell": {"a": 4.615, "b": 14.968, "c": 12.25}, "sites": [["Tl", "4c", 0, 0.2441, 0.25], ["La", "4a", 0, 0, 0], ["Mg", "4c", 0, 0.5345, 0.25], ["Te", "4c", 0, 0.9238, 0.25], ["Te", "8f", 0, 0.3596, 0.5653]], "relaxed_in": "r²SCAN+rVV10", "starting_structure": "a calculated one from the Open Quantum Materials Database"}, "ground_state": {"method": "r²SCAN+rVV10", "program": "dft", "energy_above_hull_meV_per_atom": 48, "magnetic_order": "none"}, "run_times": {"this_property": ["r²SCAN+rVV10 single point with electric field gradients (12 atoms, 96 k-points): 54 s on 4 vCPUs (Intel Xeon)."]}}